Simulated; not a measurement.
{"formula": "C16H18O6", "space_group": "P-1", "property": "spin–orbit splittings at the band edges", "method": {"name": "r²SCAN with spin–orbit coupling", "program": "dft", "known_error": "In our tests on 11 semiconductors with no atom heavier than tellurium, r²SCAN's split-off energies were typically 5% under the measured ones (in Carrier and Wei, arXiv:cond-mat/0403409), while its gaps are usually too narrow, and its spin splittings have had only one test against measurement (Sakano et al., arXiv:1205.3005)."}, "notes": ["The bands, and so the gap, were made self-consistent with spin–orbit coupling, with no atom moved.", "The crystal has an inversion, which with time reversal keeps every level twofold, so no band's spins are split.", "Coordinates of k are in the reciprocal axes of the conventional cell.", "The remaining notes are on the crystal's structure and ground state.", "In a crystal of molecules, the gap in r²SCAN+rVV10 was typically 35 to 45% narrower than by G₀W₀ in our tests."], "values": {"r²SCAN_gap_without_the_coupling_eV": 2.43, "r²SCAN_gap_with_the_coupling_eV": 2.43, "valence_top_at": "zone-boundary point k = (0.5, 0, 0)", "conduction_bottom_at": "zone-boundary point k = (0, 0.5, −0.5)", "valence_spin_splitting_meV": 0, "valence_spin_splitting_coefficient_α_eV_Å": 0, "conduction_spin_splitting_meV": 0, "conduction_spin_splitting_coefficient_α_eV_Å": 0}, "structure": {"cell": {"a": 4.741, "b": 5.569, "c": 13.343, "alpha": 102.32, "beta": 93.86, "gamma": 91.8}, "sites": [["C", "2i", -0.0138, 0.3373, 0.1839], ["C", "2i", 0.121, 0.1212, 0.1602], ["C", "2i", 0.2044, 0.6266, 0.7356], ["C", "2i", 0.3162, 0.2564, 0.5361], ["C", "2i", 0.3159, 0.0628, 0.0787], ["C", "2i", 0.3413, 0.2067, 0.0055], ["C", "2i", 0.4982, 0.3478, 0.635], ["C", "2i", 0.4774, 0.8544, 0.072], ["H", "2i", 0.0611, -0.0016, 0.7386], ["H", "2i", 0.0252, 0.4867, 0.1461], ["H", "2i", 0.1715, 0.396, 0.5219], ["H", "2i", 0.1933, 0.0903, 0.5402], ["H", "2i", 0.2136, 0.3652, 0.0073], ["H", "2i", 0.4486, 0.2135, 0.4713], ["H", "2i", 0.3693, 0.7943, 0.3456], ["H", "2i", 0.3706, 0.4894, 0.367], ["H", "2i", 0.4666, 0.7452, 0.1298], ["O", "2i", 0.0809, 0.9423, 0.2105], ["O", "2i", 0.2585, 0.7807, 0.6839], ["O", "2i", 0.3215, 0.4072, 0.7208]], "relaxed_in": "r²SCAN+rVV10", "starting_structure": "a measured one from the Crystallography Open Database"}, "ground_state": {"method": "r²SCAN+rVV10", "program": "dft", "energy_above_hull_meV_per_atom": 178, "magnetic_order": "none"}, "notes_on_the_results": {"notes": ["Without the coupling, neither edge is a threefold level that lies clear of the other bands, so no split-off energy is given.", "The remaining notes are on the crystal's structure and ground state.", "Its volume ends 9% smaller than in the measured structure from which it began. The calculation leaves out thermal and zero-point expansion."]}, "run_times": {"this_property": ["r²SCAN single point, 2 runs (40 atoms): 7 s (32 k-points) and 13 s (140 k-points) on 16 vCPUs (AMD EPYC).", "r²SCAN single point with band energies, 2 runs (40 atoms, 32 k-points): 7 s (bands at 51 k-points) and 12 s (bands at 141 k-points) on 16 vCPUs (AMD EPYC).", "r²SCAN+SOC single point with band energies (40 atoms, 32 k-points, with a search for the band edges over many further k-points): 12 s on 16 vCPUs (AMD EPYC).", "Together these used 14 vCPU-minutes."]}}